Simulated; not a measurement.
{"property": "core-level binding energies and their shifts (XPS)", "surface": "TiN(111), with a full layer of NH in the places of the next N", "species": "NH2 (amino radical), after a reaction on the surface. It has become NH3 (with H from the slab, with no bond to the surface). Within the slab 1 N–H bond opened.", "structure_from": "r²SCAN+rVV10 in our DFT code relaxed it, after a search with a learned potential. That search was for the whole adsorbate and met this product on the way, so other products may lie lower, and the barrier to it wasn't calculated. In that functional it lies at -2.29 eV from the clean slab and the free adsorbate.", "series": ["Core levels of the products of the adsorption of NHx on TiN(111), with a full layer of NH in the places of the next N, changing the number of H", "Core levels of the products of the adsorption of the radicals CH3, NH2, OH and F on TiN(111), with a full layer of NH in the places of the next N, changing the element", "Core levels of the products of the adsorption of NH2 on NHx-ended nitrides, changing the nitride", "Core levels of the products of the adsorption of NH2 on TiN(111), changing how the surface is ended"], "slab": "The slab was cut from the bulk crystal, with 7 atomic layers, of which 4 are Ti. The lowest 3 are held at the bulk's places. A held layer of O covers its back. Here its cell has 48 Ti, 49 N, 14 H and 12 O in all, on 0.93 nm², which makes 1.08 of the added species per nm². The full, ordered layer is an idealised ending.", "definition": "A binding energy is the energy that takes one electron out of that atom's core shell, with the other electrons relaxed and the nuclei held, as in the main line of an X-ray photoelectron spectrum (XPS). It counts from the Fermi level. For a shift from a gas, the clean face's work function is added. A shift is this line less the other, so that a positive one is a higher binding energy. Its initial-state part is the change in the depth of the shell's Kohn–Sham level without a hole, and its final-state part is the rest, which is negative where the hole is better screened. Satellites, multiplets and vibrations are left out.", "method": "Plane-wave PAW DFT in VASP 6.6.1, in r²SCAN, RPBE and PBEsol, all on that one structure, with a cutoff of 450 eV, real-space projectors, Gaussian smearing of 0.15 eV, a shifted 3×3 mesh, and the Coulomb kernel cut off across the vacuum. The PAW files are Ti_sv, N_GW, H and O. Each energy is the difference of two self-consistent total energies, with and without the hole (ΔSCF). The hole is spherical and has no spin, and the rest of the core is frozen. The runs have no spin. The electron goes to the Fermi level. Our own classical correction, for a charge and its mirror image with the calculated dipole, takes out the repulsion of the hole's periodic images. Charges are Bader's, from critic2, and count the hole's own. They're only a rough guide to a shift, since a hole makes its atom's basin swell, and the border between two atoms of one element moves easily. So a species' gain of Bader electrons overstates what the hole draws from the slab, most of all where its atom is bonded to the surface. A bond here is a distance within about 0.4 Å of the sum of two covalent radii.", "scale": "The calculation gives only differences, so each functional is made to match one measured line of each element, which no shift depends on: N 1s at 405.52 eV in NH3 gas (as given by Jana and Herbert, 2023); Ti 2p3/2 at 453.8 eV from the Fermi level in titanium (as given by the X-Ray Data Booklet).", "known_errors": "Our lab check was on faces of metals, clean and with atoms or small molecules. r²SCAN missed 19 measured shifts of the substrate's own top atoms by 0.07 eV on average, or 20% of their mean size (RPBE by 0.06 eV and PBEsol by 0.06 eV), and by 0.1 at most, and had the right sign in 15 of the 15 of 0.2 eV or more. It missed 34 binding energies by 0.20 eV on average, or 0.05% (RPBE by 0.26 eV and PBEsol by 0.27 eV), and by 0.7 at most. In a change of those from one species or surface to another it missed by 0.29 eV, or 23% of the changes' mean size. That met our own marks. It had no case like this one, with such a species on this sort of substrate, so these values' errors may be larger. The scale of Ti is set in a metallic crystal, and carries over to other materials less well. On such scales r²SCAN's binding energies of gases were off from measurements by -0.1 to +0.1 eV for Sn, -1.2 to -0.3 eV for Ti, -1.1 to -0.3 eV for Cr, +0.3 to +0.4 eV for Fe and +0.2 to +0.9 eV for Co (at most 0.3%), and no other element was tested. A distance between such a line and another element's has that error too, and shifts between like compounds should be surer. On the molecules by which we chose the PAW files, r²SCAN's shifts differed on average from those of all-electron PySCF, whose whole core relaxes, by 0.04 eV for N (1%; 8 molecules; 0.02 eV in the final-state part alone) and 0.09 eV for Ti (3%; 3 molecules; 0.10 eV in the final-state part alone). In tests on Al, Cu or Ru, a line moved by 0.02 eV on average and 0.07 at most with the holes twice as far apart, at the same coverage (6 holes, in PBEsol); by 0.01 eV on average and 0.02 at most with a finer k-mesh (6 holes, in PBEsol); by 0.04 eV on average and 0.14 at most with a cutoff of 600 eV and exact projectors (6 holes, in r²SCAN). At the top of a tall species the holes' distance moved one by 0.11 eV. No thicker slab of a metal was tested. No shift of a surface species from a free molecule was checked against measurements, and such a one also has the error of the face's vacuum level. The lines are for this coverage, and include the field of the species in the other cells. In three PBEsol tests outside metals, a quarter of the coverage moved a line by 0.14 to 0.37 eV, or 14 to 27% of the species' change to the vacuum level. A line also depends on its structure: bonds 0.02 Å shorter moved one molecule's Hf 4f by 0.22 eV.", "substrate": {"about": "Its own lines are of a hole in a supercell of 128 atoms of the bulk crystal, at the slab's calculated lattice. The scales' crystals have lattices of their own, so even a pure metal's line can differ a little from the one that sets its scale.", "binding_energy_eV": {"Ti 2p3/2": {"r²SCAN": 454.73, "RPBE": 454.75, "PBEsol": 454.76}, "N 1s": {"r²SCAN": 397.22, "RPBE": 397.22, "PBEsol": 397.43}}, "clean_face's_work_function_eV": {"r²SCAN": 2.43, "RPBE": 2.39, "PBEsol": 2.54}, "work_function_with_the_species_in_r²SCAN_eV": 2.7}, "lines": [{"line": "N 1s", "atom": "N1", "which_is": "N in NH3 (which has no bond to the surface), bonded to 3 H", "atoms_like_it_with_itself": 1, "bond_lengths_ang": {"H": [1.01, 1.01, 1.03]}, "hydrogen_bonds": ["accepted from N, 2.33 Å from the H", "donated to N, 2.08 Å from the H"], "height_over_the_clean_face's_outermost_heavy_atom_ang": 2.7, "doubt": "The hole draws much of an electron from the slab, although its species has no bond to the surface. That state may be weak in a spectrum, whose main line would then lie higher.", "binding_energy_eV": {"r²SCAN": 399.88, "RPBE": 399.67, "PBEsol": 399.7}, "shifts": [{"from": "the substrate's own line", "eV": {"r²SCAN": 2.66, "RPBE": 2.45, "PBEsol": 2.26}, "initial-state_part_in_r²SCAN_eV": -0.27, "final-state_part_in_r²SCAN_eV": 2.93}, {"from": "free NH3's N bonded to 3 H", "eV": {"r²SCAN": -3.21, "RPBE": -3.46, "PBEsol": -3.28}, "initial-state_part_in_r²SCAN_eV": -0.81, "final-state_part_in_r²SCAN_eV": -2.4}], "in_r²SCAN": {"bader_charge_without_and_with_the_hole_e": [-1.26, -1.36], "species'_gain_of_bader_electrons_with_the_hole": 0.6, "correction_for_the_hole's_images_already_included_eV": -0.01}}, {"line": "N 1s", "atom": "N2", "which_is": "surface N bonded to 3 Ti", "atoms_like_it_with_itself": 1, "bond_lengths_ang": {"Ti": [1.91, 1.92, 1.93]}, "hydrogen_bonds": ["accepted from N, 2.08 Å from the H"], "height_over_the_clean_face's_outermost_heavy_atom_ang": -0.1, "binding_energy_eV": {"r²SCAN": 395.65, "RPBE": 395.65, "PBEsol": 395.88}, "shifts": [{"from": "the substrate's own line", "eV": {"r²SCAN": -1.57, "RPBE": -1.56, "PBEsol": -1.56}, "initial-state_part_in_r²SCAN_eV": -1.46, "final-state_part_in_r²SCAN_eV": -0.11}], "in_r²SCAN": {"bader_charge_without_and_with_the_hole_e": [-1.4, -1.25], "correction_for_the_hole's_images_already_included_eV": 0.0}}], "agreement_of_the_functionals": {"shifts_whose_sign_they_agree_on": 3, "shifts_whose_sign_they_disagree_on": 0, "their_mean_span": "0.22 eV, or 9% of the shifts' mean size"}, "clean_face's_top_atoms'_binding_energies_in_r²SCAN_eV": ["N bonded to H and 3 Ti, 0.0 Å deep: 396.56", "N bonded to 6 Ti, 2.3 Å deep: 397.12"], "structure": {"about": "In Å, with z along the outward normal. The atoms with lines are numbered, and the rest of the species and the slab's nearest atoms follow.", "cell_ang": [[10.347, 0.0, 0.0], [-5.174, 8.961, 0.0], [0.0, 0.0, 23.0]], "atoms": ["N1 0.00 0.00 0.00", "N2 0.43 -1.33 -2.75", "H -0.71 -0.47 0.55", "H 0.86 -0.08 0.53", "H 0.13 -0.55 -0.85", "Ti 1.27 -2.78 -3.68", "Ti -1.24 -1.33 -3.69", "Ti 1.27 0.12 -3.70", "H 0.33 1.56 -1.69", "H -2.10 0.23 -1.68", "N -0.43 -2.83 -5.00", "N -0.43 0.15 -5.01", "N 2.16 -1.34 -5.00", "N 0.43 1.66 -2.70", "N -2.16 0.16 -2.70", "N 3.03 0.16 -2.70", "N -2.16 -2.84 -2.70", "N 0.43 -4.34 -2.70", "N 3.03 -2.84 -2.70", "H 3.02 0.14 -1.68", "H 0.41 -4.33 -1.68", "H 3.03 -2.83 -1.68", "H -2.15 -2.86 -1.68", "Ti 0.43 -1.34 -6.22"]}, "run_times": ["the ground state of a slab in VASP, in PBEsol and then RPBE and then r²SCAN (123 atoms): 1,752 s on 16 vCPUs (AMD EPYC).", "a core hole of a slab in VASP, in PBEsol and then RPBE and then r²SCAN, 2 runs (123 atoms): 2,204 to 2,365 s each on 16 vCPUs (AMD EPYC, Intel Xeon)."]}